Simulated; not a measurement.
{"formula": "CH6MnN10", "space_group": "P2_1/c", "property": "altermagnetism and spin splitting", "method": {"name": "r²SCAN+rVV10", "program": "dft", "known_error": "Its classing of a given order agreed with a second analysis for all 137 antiferromagnets in our tests, and r²SCAN overstated the largest splitting by 40% in the one metal that we set against photoemission (Yang et al., arXiv:2405.12575)."}, "notes": ["The remaining notes are on the crystal's structure and ground state.", "r²SCAN makes azides too stable beside N₂. So an azide can seem stable though the real one would release energy by giving off N₂.", "Without a U, the gap in r²SCAN+rVV10 of a compound with moments on an open d shell can be several times too narrow.", "r²SCAN+rVV10 can choose the wrong magnetic order, or give one to a crystal that really has none."], "caution": "The crystal's structure or ground state is in some doubt; see the notes after the results.", "values": {"is_altermagnet": true, "largest_spin_moment_within_a_sphere_μB": 4.03, "wave_type": "d", "mean_splitting_in_the_top_1_eV_of_filled_states_eV": 0.009, "mean_splitting_in_the_bottom_1_eV_of_empty_states_eV": 0.02, "largest_splitting_in_those_filled_states_eV": 0.043, "is_clearly_below_other_sorts_of_order": true, "best_other_order_less_best_altermagnet_meV_per_magnetic_atom": 12}, "structure": {"cell": {"a": 8.789, "b": 7.275, "c": 12.279, "beta": 103.11}, "sites": [["Mn", "4e", 0.2286, 0.2438, 0.1775], ["C", "4e", 0.3045, 0.7146, 0.9491], ["N", "4e", 0.0205, 0.0894, 0.1918], ["N", "4e", 0.0266, 0.54, 0.2312], ["N", "4e", 0.0746, 0.0134, 0.655], ["N", "4e", 0.1626, 0.197, 0.0007], ["N", "4e", 0.1916, 0.7373, 0.5179], ["N", "4e", 0.23, 0.21, 0.9288], ["N", "4e", 0.2978, 0.2208, 0.857], ["N", "4e", 0.3673, 0.5049, 0.692], ["N", "4e", 0.4202, 0.0802, 0.6615], ["N", "4e", 0.4743, 0.543, 0.7651], ["H", "4e", 0.0975, 0.6687, 0.4706], ["H", "4e", 0.1495, 0.6491, 0.0522], ["H", "4e", 0.2454, 0.6532, 0.5835], ["H", "4e", 0.2476, 0.6243, 0.8815], ["H", "4e", 0.3424, 0.6595, 0.4152], ["H", "4e", 0.4041, 0.6459, 0.0019]], "relaxed_in": "r²SCAN+rVV10", "starting_structure": "a measured one from the Crystallography Open Database"}, "ground_state": {"method": "r²SCAN+rVV10", "program": "dft", "energy_above_hull_meV_per_atom": 301, "magnetic_order": "antiferromagnetic"}, "notes_on_the_results": {"notes": ["In the calculated order, spins are opposed in all of the Mn–Mn pairs at 5.94 Å and in all at 5.98 Å. The real crystal's pattern can be another.", "It is an altermagnet, of d-wave type. No translation or inversion takes one spin's atoms to the other's, but a twofold screw rotation does. So the two spins' bands are split, with a sign that changes across two surfaces through Γ. Of the orders that were searched, the best that isn't an altermagnet lies 19 meV per Mn higher. That compares the best order of each sort on the structure and k-points of the search's rougher runs, and so leaves out what each gains by relaxing. An order that alternates from cell to cell is no altermagnet. For each of the 7 distinct ways to double the cell, the one that is most like this order was also run, with no atom moved from this order's own relaxed structure. The lowest of those, which alternates across the (001) planes, lies 12 meV per Mn higher. The energy that is given for the best other order counts the lowest of the doubled cells too.", "The splittings leave out spin–orbit coupling, and are between each band and the same band of the other spin at its k-point. A mean splitting is over a mesh of 251 k-points that is skewed to keep off the planes where symmetry allows no splitting. The largest splitting found in the top 1 eV of the filled states is 0.043 eV, between −0.24 and −0.19 eV from the valence top, at a point near k = (0.38, 0.24, 0.27). Bands are paired in order of energy, which understates a splitting where they cross. Here k is in the reciprocal axes of the conventional cell.", "The remaining notes are on the crystal's structure and ground state.", "Its volume ends 7% smaller than in the measured structure from which it began."]}, "run_times": {"this_property": ["r²SCAN+rVV10 single point with band energies (72 atoms, 60 k-points, bands at 125 k-points, spin-polarised): 2.5 min on 16 vCPUs (AMD EPYC).", "r²SCAN+rVV10 single point, 8 runs (spin-polarised): from 29 s (72 atoms, 32 k-points) to 1.8 min (144 atoms, 16 k-points) on 16 vCPUs (AMD EPYC), summing to 8.7 min.", "Together these used 3.0 vCPU-hours."]}}